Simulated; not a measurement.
{"formula": "Y5Mg4Pd", "space_group": "P4/mmm", "property": "plasma frequency and Fermi velocity", "method": {"name": "r²SCAN", "program": "The DFT code and BoltzTraP2 26.3.1", "known_error": "In our tests on 28 metals, its plasma frequencies missed the measured ones by 13% in the median and were mostly too high, most of all in the magnets Fe and FeSn, at 1.7 and 2.6 times the measured."}, "notes": ["BoltzTraP2 interpolated the bands from 546 irreducible k-points. The sums over the Fermi surface are at 300 K, without spin–orbit coupling. The plasma frequency is Drude's, unscreened. All electrons are taken to have one mean free path λ, which isn't calculated. Correlations that make electrons heavier are left out.", "These are the figures of the magnetic order that is given, and can change much with that order."], "caution": "The crystal's structure or ground state is in some doubt; see the notes after the results.", "structure": {"cell": {"a": 3.684, "c": 19.345}, "sites": [["Y", "1a", 0, 0, 0], ["Y", "2g", 0, 0, 0.2075], ["Y", "2g", 0, 0, 0.4153], ["Mg", "2h", 0.5, 0.5, 0.1041], ["Mg", "2h", 0.5, 0.5, 0.3092], ["Pd", "1d", 0.5, 0.5, 0.5]], "relaxed_in": "r²SCAN", "starting_structure": "a calculated one from the Alexandria database"}, "values": {"plasma_frequency_eV": 3.17, "rms_fermi_velocity_1e5_m_per_s": 3.78, "resistivity_times_mean_free_path_1e-16_ohm_m2": 19.8, "lowest_plasma_frequency_eV": 2.97, "highest_plasma_frequency_eV": 3.26, "resistivity_times_mean_free_path_along_best_axis_1e-16_ohm_m2": 18.9, "resistivity_times_mean_free_path_along_worst_axis_1e-16_ohm_m2": 21.6, "spin_polarisation_of_current_percent": -5}, "ground_state": {"method": "r²SCAN", "program": "dft", "energy_above_hull_meV_per_atom": 23, "magnetic_order": "ferromagnetic", "kind_of_order_is_decided_in_this_method": false}, "notes_on_the_results": {"notes": ["The plasma frequency is 3.26 eV in the ab plane and 2.97 along c, with a root mean square of 3.17.", "The resistivity times λ is 18.9 × 10⁻¹⁶ Ω m² in the ab plane and 21.6 along c, with a harmonic mean of 19.8.", "The mean plasma frequency is 2.18 eV for the majority spin and 2.30 eV for the minority spin, which add in squares. In these sums the two spins have 0.39 and 0.32 states per eV and atom, with root-mean-square velocities of 3.51 and 4.08 × 10⁵ m/s. With one relaxation time, the current's spin polarisation is 5%, in favour of the minority spin.", "The remaining notes are on the crystal's structure and ground state.", "The magnetic order is undecided, since the lowest states are too close to rank with confidence. DFT often gives a metal weak moments that the real one lacks, so this one's may not be real."]}, "run_times": {"this_property": ["r²SCAN single point with band energies, 7 runs (10 atoms, 392 k-points, spin-polarised): from 22 s (bands at 45 k-points) to 47 s (bands at 320 k-points) on 16 vCPUs (AMD EPYC), summing to 4.2 min.", "BoltzTraP2, band interpolation and Boltzmann transport, 4 runs (10 atoms): from 4 s (20 bands, 45 irreducible k-points) to 8 s (22 bands, 546 irreducible k-points) on 4 vCPUs (AMD EPYC), summing to 22 s.", "Together these used 68 vCPU-minutes."]}}